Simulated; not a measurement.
{"formula": "Cs2HgI2F2", "space_group": "I4/mmm", "property": "Bader charges", "method": {"name": "r²SCAN+rVV10, with Bader's analysis of the density", "program": "our DFT code", "known_error": "In our tests on over 100 crystals, our DFT code's and VASP's mean charges of an element differed by 0.01 e in the median, and by about 0.3 e at most, in perchlorates, where our DFT code's match a calculation with all the electrons."}, "notes": ["A Bader charge is not an oxidation state: in a salt it's usually smaller, and in an alloy it also counts how the atoms share the space.", "Our own script averages the atoms' charges, and gives any maximum of the density on a bond between two like atoms of a non-metal or metalloid to those atoms.", "The values leave out spin–orbit coupling.", "The remaining notes are on the crystal's structure and ground state.", "The gap of a halide in r²SCAN+rVV10 is typically 25 to 35% too narrow, by our tests.", "With spin–orbit coupling a gap in r²SCAN+rVV10 is usually too narrow, so it needn't be nearer the real one than the gap without."], "caution": "The crystal's structure or ground state is in some doubt; see the notes after the results.", "structure": {"cell": {"a": 5.104, "c": 16.925}, "sites": [["Cs", "4e", 0, 0, 0.3941], ["Hg", "2a", 0, 0, 0], ["I", "4e", 0, 0, 0.1632], ["F", "4c", 0, 0.5, 0]], "relaxed_in": "r²SCAN+rVV10", "starting_structure": "a calculated one from the Alexandria database"}, "values": {"mean_charges_e": {"Cs": 0.84, "Hg": 0.82, "I": -0.45, "F": -0.81}, "mean_basin_volumes_Å3": {"Cs": 33.9, "Hg": 20.9, "I": 50.2, "F": 15.6}}, "ground_state": {"method": "r²SCAN+rVV10", "program": "our DFT code", "energy_above_hull_meV_per_atom": 19, "magnetic_order": "none"}, "notes_on_the_results": {"notes": ["The remaining notes are on the crystal's structure and ground state.", "The crystal lies 19 meV per atom above another structure of this formula, one from our own calculations in space group P2_1/m."]}, "run_times": {"this_property": ["Our DFT code, r²SCAN+rVV10 single point with Bader charges (7 atoms, 200 k-points): 21 s on 4 vCPUs (Intel Xeon)."]}}